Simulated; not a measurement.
{"formula": "WMnRhIr", "space_group": "Pmmm", "property": "orbital make-up of the electronic states", "method": {"name": "r²SCAN, with Löwdin's projections of the states", "program": "our DFT code", "known_error": "In our tests on 61 crystals, our DFT code and VASP agreed within 0.05 eV on a centre and 1 point on a share nine times in ten, but another choice of orbitals often changes a share by 10 to 60% of itself, and typically moves a centre by 0.1 eV, or by 0.3 for an early metal's d and 0.7 for a metal's p."}, "notes": ["Our DFT code projects the states on free atoms' orbitals, made orthogonal by Löwdin's method, and our own script averages over energy, so counts and shares are approximate.", "A shell's centre is the mean energy of the middle 80% of its filled states, over all its element's atoms, and its marks are the means around their 10% and 90% points. Its count includes its share of the bonds, so a formally empty shell has one too.", "Energies are from the Fermi level, and states are counted down to −12 eV, or −17 for W 5d. A shell may have gaps between its marks, so its centre is a mean and needn't be a level. Weight in a distant band can pull a mark far out, and the centre too.", "Densities of states are of both spins, and are converged to about 5%, except beside narrow peaks and in dips. Those at the Fermi level are averaged over about 0.1 eV, so beside a steep edge they take in its tail.", "The rest of the states lies in shells that aren't named, such as most elements' outer s, or in no orbital, as between the atoms. Most metals' empty p shells aren't projected on, so their neighbours' counts and shares take in part of that weight.", "These states are calculated without spin–orbit coupling, which would split Ir 5d and W 5d.", "The remaining notes are on the crystal's structure and ground state.", "r²SCAN can give a metal moments that are too large, or that the real one lacks, and can choose the wrong order."], "structure": {"cell": {"a": 3.76, "b": 3.858, "c": 3.868}, "sites": [["W", "1a", 0, 0, 0], ["Mn", "1g", 0, 0.5, 0.5], ["Rh", "1d", 0.5, 0, 0.5], ["Ir", "1f", 0.5, 0.5, 0]], "relaxed_in": "r²SCAN", "starting_structure": "a calculated one from the Alexandria database"}, "values": {"filled_shells": {"W 5d": {"electrons_per_atom": 4.9, "centre_eV": -3.43, "lower_mark_eV": -5.9, "upper_mark_eV": -0.7}, "Mn 3d": {"electrons_per_atom": 5.7, "centre_eV": -2.59, "lower_mark_eV": -5.1, "upper_mark_eV": -0.7}, "Rh 4d": {"electrons_per_atom": 8.2, "centre_eV": -3.35, "lower_mark_eV": -5.7, "upper_mark_eV": -1.1}, "Ir 5d": {"electrons_per_atom": 7.9, "centre_eV": -3.64, "lower_mark_eV": -5.8, "upper_mark_eV": -1.1}}, "states_at_the_fermi_level_per_eV_per_atom": 0.85, "mean_states_per_eV_per_atom_in_ranges_from_the_fermi_level": {"−1.5 to 0 eV": 0.88, "−0.3 to 0 eV": 0.83, "0 to 0.3 eV": 0.64, "0 to 1.5 eV": 0.75}, "shares_at_the_fermi_level_percent": {"Mn 3d": 29, "Rh 4d": 23, "Ir 5d": 20, "W 5d": 20, "the rest": 9}, "states_at_the_fermi_level_per_eV_per_atom_of_its_element": {"W 5d": 0.66, "Mn 3d": 0.98, "Rh 4d": 0.78, "Ir 5d": 0.67}}, "ground_state": {"method": "r²SCAN", "program": "our DFT code", "energy_above_hull_meV_per_atom": 138, "magnetic_order": "ferrimagnetic"}, "notes_on_the_results": {"notes": ["Within 1.5 eV of the Fermi level the density of states, per eV and atom and averaged over about 0.1 eV, is highest (1.12) at the lower end of that range. Within 1.5 eV of the Fermi level it is lowest (0.41) at +0.40 eV."]}, "run_times": {"this_property": ["Our DFT code, r²SCAN single point with density of states (4 atoms, 810 k-points, 5,202-point k-mesh for the density of states, spin-polarised): 50 s on 16 vCPUs (Intel Xeon)."]}}